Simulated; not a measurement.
{"formula": "Li2SrGeS4", "space_group": "I-42m", "property": "electronic permittivity and Born charges", "method": {"name": "HSE06 perturbation theory, with the ions held, on the structure from r²SCAN", "program": "dft", "known_error": "In our tests of HSE06 on 19 crystals without moments, the electronic permittivity was typically 2% from the measured one, and at worst 35% too low."}, "notes": ["The indices and the reflectance, at normal incidence, hold well below the gap and above the vibrations, and the polarisability is by Clausius and Mossotti's relation. A single permittivity is a mean over directions, and the single index and the reflectance follow from the mean electronic permittivity. The principal indices are listed lowest first, and the birefringence is their spread.", "Tensors have x along a and y in the plane of a and b, and a Born tensor is that of the atom at its site's listed position, with a row for each direction of the field.", "The structure's stability wasn't tested in HSE06.", "The remaining notes are on the crystal's structure and ground state.", "The gap in r²SCAN is typically 20 to 30% too narrow, by our tests."], "values": {"electronic_permittivity": 4.44, "refractive_index": 2.11, "principal_refractive_indices": [2.101, 2.111, 2.111], "birefringence": 0.009, "reflectance_below_the_gap": 0.127, "electronic_polarisability_Å3_per_formula_unit": 21.5, "electronic_permittivity_tensor": [[4.45, 0, 0], [0, 4.45, 0], [0, 0, 4.42]], "born_charges_e": [{"site": "Li", "mean": 1.07, "tensor": [[1.24, 0.21, 0], [-0.21, 1.24, 0], [0, 0, 0.74]]}, {"site": "Sr", "mean": 2.57, "tensor": [[2.45, 0, 0], [0, 2.45, 0], [0, 0, 2.81]]}, {"site": "Ge", "mean": 2.81, "tensor": [[2.73, 0, 0], [0, 2.73, 0], [0, 0, 2.98]]}, {"site": "S", "mean": -1.88, "tensor": [[-1.91, -0.34, 0.07], [-0.34, -1.91, 0.07], [0.14, 0.14, -1.82]]}]}, "structure": {"cell": {"a": 6.56, "c": 7.822}, "sites": [["Li", "4d", 0, 0.5, 0.25], ["Sr", "2a", 0, 0, 0], ["Ge", "2b", 0, 0, 0.5], ["S", "8i", 0.1959, 0.1959, 0.3379]], "relaxed_in": "r²SCAN", "starting_structure": "a measured one from the Crystallography Open Database"}, "ground_state": {"method": "r²SCAN", "program": "dft", "energy_above_hull_meV_per_atom": 0, "magnetic_order": "none"}, "run_times": {"this_property": ["HSE06 single point (8 atoms, 3×3×3 k-mesh): 10 s on 16 vCPUs (AMD EPYC).", "HSE06 DFPT permittivity and Born charges with their ground state (8 atoms, 3×3×3 k-mesh, further k-points of its own for the field's response): 21 s on 16 vCPUs (AMD EPYC).", "Together these used 8.3 vCPU-minutes."]}}